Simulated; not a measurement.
{"formula": "Li4RhO4", "space_group": "P-1", "property": "effective masses", "method": {"name": "r²SCAN without spin–orbit coupling or phonons, as the bare bands' conductivity masses, averaged over each edge's carriers at 300 K", "program": "The DFT code and BoltzTraP2 26.3.1", "known_error": "We have no test on magnets or on bands as narrow as its holes', whose masses depend strongly on the functional, and whose real carriers often hop as small polarons."}, "notes": ["A carrier's mass is the harmonic mean over directions.", "The distance to the next band is the least at one k-point, among the states within 0.1 eV of the edge.", "A density-of-states mass is that of one band with both spins which would hold as many carriers.", "The moments are held in their order, which a real crystal may have lost at 300 K. Another order, even of nearly the same energy, can halve or double a heavy mass.", "Values are capped at 50 mₑ. A heavier mass is only rough, and the interpolation's noise can make it far too light.", "Coordinates of k are in the reciprocal axes of the conventional cell.", "The remaining notes are on the crystal's structure and ground state.", "r²SCAN can choose the wrong magnetic order, or give one to a crystal that really has none."], "caution": "Some of these results are doubtful; see the notes after them.", "values": {"electron_mass_mₑ": 2.2, "electron_masses_by_direction_mₑ": {"at 10° from a": 1.1, "at 18° from [10−1]": 2.8, "at 17° from the normal to the ac plane": 10}, "electron_density_of_states_mass_mₑ": 2.7, "effective_density_of_conduction_states_at_300_K_per_cm3": 1.1e+20, "conduction_bottom_at": "near k = (0.3, 0.37, −0.08)", "distance_to_the_next_conduction_band_of_its_spin_eV": 2.26, "distance_to_the_conduction_bottom_of_the_other_spin_eV": 1.97, "hole_mass_mₑ": 4.5, "hole_masses_by_direction_mₑ": {"at 26° from [10−1]": 2.2, "at 12° from [101]": 4.6, "normal to the ac plane": "over 50"}, "hole_density_of_states_mass_mₑ": 5.3, "effective_density_of_valence_states_at_300_K_per_cm3": 3.1e+20, "valence_top_at": "zone-boundary point k = (0, 0, 0.5)", "distance_to_the_next_valence_band_of_its_spin_eV": 0.31, "distance_to_the_valence_top_of_the_other_spin_eV": 0.28}, "structure": {"cell": {"a": 3.068, "b": 5.012, "c": 6.201, "alpha": 80.95, "beta": 75.92, "gamma": 89.22}, "sites": [["Li", "2i", 0.3115, 0.9038, 0.3838], ["Li", "2i", 0.3972, 0.3684, 0.1925], ["Rh", "1a", 0, 0, 0], ["O", "2i", 0.1483, 0.8575, 0.7047], ["O", "2i", 0.441, 0.7528, 0.1099]], "relaxed_in": "r²SCAN", "starting_structure": "a calculated one from the Alexandria database"}, "ground_state": {"method": "r²SCAN", "program": "dft", "energy_above_hull_meV_per_atom": 0, "magnetic_order": "ferromagnetic", "kind_of_order_is_decided_in_this_method": false}, "notes_on_the_results": {"notes": ["Holes, whose edge lies at the zone-boundary point k = (0, 0, 0.5): 2.23 mₑ at 26° from [10−1], 4.59 at 12° from [101] and 330 normal to the ac plane, with a harmonic mean of 4.48. Their density-of-states mass, that of one band with both spins which would hold as many carriers as all their valleys do, is 5.30 mₑ. At the edge's own wavevector, the next band of its spin lies 1.12 eV lower. Among the states within 0.1 eV of the edge, that vertical distance falls to about 0.31 eV. The other spin's edge lies about 0.28 eV lower.", "HSE06 puts the conduction bottom near k = (0.36, 0.37, −0.08), so the electrons' masses may differ from these.", "HSE06 puts the valence top at zone-boundary point k = (0, 0.5, 0.5), so the holes' masses may differ from these.", "The gap of these bands, 0.14 eV, is well under HSE06's, 1.65, but HSE06 can overstate the gaps of such compounds, so either may be the nearer.", "The real crystal may be a metal, without these band edges.", "The remaining notes are on the crystal's structure and ground state.", "The crystal's relaxation began in space group C2/m with 9 atoms in the primitive cell, and didn't keep that symmetry.", "The magnetic order is undecided, since an order that lay near or below parallel spins in rougher runs has no final run on this structure.", "Without a U, the gap in r²SCAN of a compound with moments on an open d shell can be several times too narrow.", "The ground state leaves out spin–orbit coupling, which is strong on Rh, and can change or remove the moments, and with them the order and any gap."]}, "run_times": {"this_property": ["r²SCAN single point with band energies, 6 runs (9 atoms, 400 k-points, spin-polarised): from 9 s (bands at 2 k-points) to 19 s (bands at 326 k-points) on 16 vCPUs, summing to 81 s.", "BoltzTraP2, band interpolation and Boltzmann transport (9 atoms, 4 bands, 688 irreducible k-points): 25 s on 4 vCPUs (Intel Xeon).", "Together these used 23 vCPU-minutes."]}}